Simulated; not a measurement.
{"formula": "Hg2Zn2O2(SO4)2·H2O", "space_group": "Pbcm", "property": "band gap", "method": {"name": "HSE06, without phonons or spin–orbit coupling, but for the values that name the coupling", "program": "dft", "known_error": "In our tests on 31 oxides and halides of Zn, Cd, Ga, In, Ge, Sn or Sb, HSE06's gap was nearly always narrower than the measured one, by 0.55 eV on average."}, "notes": ["The change that spin–orbit coupling makes to the gap is from HSE06 made self-consistent with it.", "Coordinates of k are in the reciprocal axes of the conventional cell."], "values": {"band_gap_eV": 3.98, "gap_type": "indirect", "valence_top_at": "zone-boundary point k = (0.5, 0, 0)", "conduction_bottom_at": "Γ", "least_direct_gap_eV": 4.11, "least_direct_gap_at": "Γ", "band_gap_with_spin_orbit_eV": 3.92, "least_direct_gap_with_spin_orbit_eV": 4.08}, "structure": {"cell": {"a": 6.143, "b": 11.23, "c": 12.975}, "sites": [["Hg", "4d", 0.0273, 0.1719, 0.25], ["Hg", "4d", 0.2953, 0.9215, 0.25], ["Zn", "8e", 0.4767, 0.6682, 0.1259], ["H", "8e", 0.1897, 0.6912, 0.5297], ["S", "8e", 0.2337, 0.089, 0.5769], ["O", "4c", 0.7076, 0.25, 0], ["O", "4d", 0.2811, 0.7363, 0.25], ["O", "4d", 0.3352, 0.1037, 0.25], ["O", "8e", 0.0116, 0.1313, 0.5982], ["O", "8e", 0.2532, 0.5348, 0.1155], ["O", "8e", 0.2825, 0.0944, 0.0345], ["O", "8e", 0.3914, 0.164, 0.6349]], "relaxed_in": "r²SCAN", "starting_structure": "a measured one from the Crystallography Open Database"}, "ground_state": {"method": "r²SCAN", "program": "dft", "energy_above_hull_meV_per_atom": 0, "band_gap_eV": 2.68, "band_gap_with_spin_orbit_eV": 2.66, "magnetic_order": "none"}, "run_times": {"this_property": ["HSE06 single point with band energies (76 atoms, 8 k-points, bands at 4 k-points): 58 s on 32 vCPUs (AMD EPYC).", "HSE06 single point (76 atoms, 4 k-points): 29 s on 16 vCPUs (AMD EPYC).", "HSE06+SOC single point (76 atoms, 4 k-points): 2.8 min on 32 vCPUs (AMD EPYC).", "Together these used 2.1 vCPU-hours."]}}